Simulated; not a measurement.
{"formula": "Cs3Ce2BiSe6", "space_group": "C2/m", "property": "a calculation that gave no result", "of": {"calculation": "an absorption spectrum", "settings": {"gap": "HSE06", "wavelength": 589, "thickness": 500}}, "method": {"name": "an absorption spectrum, for the crystal as relaxed in r²SCAN+rVV10", "program": "dft"}, "notes": ["The remaining notes are on the crystal's structure and ground state.", "r²SCAN leaves the 4f electron of trivalent Ce at the Fermi level, which can make an insulator a metal. A partly filled 4f shell has several states in r²SCAN, and a calculation can end in one that is up to 0.1 eV per atom above the lowest.", "The ground state leaves out spin–orbit coupling, which may narrow its gap.", "r²SCAN+rVV10 can choose the wrong magnetic order, or give one to a crystal that really has none."], "caution": "The crystal's structure or ground state is in some doubt; see the notes after the results.", "structure": {"cell": {"a": 7.583, "b": 13.132, "c": 8.689, "beta": 106.9}, "sites": [["Cs", "2a", 0, 0, 0], ["Cs", "4g", 0, 0.3339, 0], ["Ce", "4h", 0, 0.1668, 0.5], ["Bi", "2d", 0, 0.5, 0.5], ["Se", "4i", 0.2325, 0, 0.6924], ["Se", "8j", 0.2299, 0.3343, 0.6924]], "relaxed_in": "r²SCAN+rVV10", "starting_structure": "a calculated one from the Alexandria database"}, "ground_state": {"method": "r²SCAN+rVV10", "program": "dft", "energy_above_hull_meV_per_atom": 0, "magnetic_order": "ferromagnetic", "kind_of_order_is_decided_in_this_method": false}, "notes_on_the_results": {"notes": ["The electrons settled in another state when the spectrum was calculated.", "The remaining notes are on the crystal's structure and ground state.", "The magnetic order is undecided, since the states that were compared may fill their orbitals differently.", "Beside the open 4f shell of trivalent Ce, the gap in r²SCAN+rVV10 usually opens at the 4f levels, and one of this size was typically a third of HSE06's in our tests."]}, "run_times": {"this_calculation": ["r²SCAN+rVV10 single point with independent-particle optics (12 atoms, 100 k-points, 1 k-point for the optics, 45 empty bands, spin-polarised): 5.4 min on 16 vCPUs (Intel Xeon)."]}}